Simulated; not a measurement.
{"formula": "CsRbIn2Cl8", "space_group": "I-4", "property": "Bader charges", "method": {"name": "r²SCAN+rVV10, with Bader's analysis of the density", "program": "our DFT code", "known_error": "In our tests on over 100 crystals, our DFT code's and VASP's mean charges of an element differed by 0.01 e in the median, and by about 0.3 e at most, in perchlorates, where our DFT code's match a calculation with all the electrons."}, "notes": ["A Bader charge is not an oxidation state: in a salt it's usually smaller, and in an alloy it also counts how the atoms share the space.", "Our own script averages the atoms' charges, and gives any maximum of the density on a bond between two like atoms of a non-metal or metalloid to those atoms.", "The remaining notes are on the crystal's structure and ground state.", "The gap of a halide in r²SCAN+rVV10 is typically 25 to 35% too narrow, by our tests."], "structure": {"cell": {"a": 7.131, "c": 15.53}, "sites": [["Cs", "2a", 0, 0, 0], ["Rb", "2c", 0, 0.5, 0.25], ["In", "2b", 0, 0, 0.5], ["In", "2d", 0, 0.5, 0.75], ["Cl", "8g", 0.1477, 0.2327, 0.4133], ["Cl", "8g", 0.163, 0.7281, 0.8332]], "relaxed_in": "r²SCAN+rVV10", "starting_structure": "a calculated one from the Alexandria database"}, "values": {"mean_charges_e": {"Cs": 0.88, "Rb": 0.88, "In": 1.7, "Cl": -0.65}, "mean_basin_volumes_Å3": {"Cs": 36.5, "Rb": 28.0, "In": 16.4, "Cl": 35.1}}, "ground_state": {"method": "r²SCAN+rVV10", "program": "our DFT code", "energy_above_hull_meV_per_atom": 52, "magnetic_order": "none"}, "notes_on_the_results": {"notes": ["The basins leave out 4% of the cell, where the density is under 0.001 electrons per bohr³."]}, "run_times": {"this_property": ["Our DFT code, r²SCAN+rVV10 single point with Bader charges (12 atoms, 128 k-points): 54 s on 4 vCPUs (Intel Xeon)."]}}